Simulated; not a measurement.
{"formula": "SrTiO3", "space_group": "I4/mcm", "property": "surface energy and band edges", "of": {"face": "(1 0 0)", "termination": "O, with SrTiO at 1.29 Å beneath it as cut"}, "method": {"name": "r²SCAN on a slab, with HSE06 for the band edges that are marked so", "program": "dft", "known_error": "In our tests on ten faces, ionisation energies were on average 0.4 eV off in HSE06 and 0.8 in r²SCAN, and up to 1.1 and 1.7 too low (MgO), and seven faces' affinities 0.3 and 0.4 eV off on average, and up to 0.9 and 1.2; the surface energy is untested."}, "notes": ["The cut parts a slightly buckled plane of atoms, and a face that ends in the whole plane can have very different values.", "The cut breaks 27.8 Sr–O (2.76 to 2.86 Å) and 9.3 Ti–O (1.96 Å) bonds per nm², for the two new faces together.", "The slab is bare and stoichiometric. A learned potential (PET-OMat) chose its cut and starting positions, from which r²SCAN relaxed it, with its middle held. A reconstruction may have been missed.", "The remaining notes are on the crystal's structure and ground state.", "The gap in r²SCAN is typically 20 to 30% too narrow, by our tests."], "caution": "Some of these results are doubtful; see the notes after them.", "structure": {"cell": {"a": 5.518, "c": 7.827}, "sites": [["Sr", "4b", 0, 0.5, 0.25], ["Ti", "4c", 0, 0, 0], ["O", "4a", 0, 0, 0.25], ["O", "8h", 0.2333, 0.7333, 0]], "relaxed_in": "r²SCAN", "starting_structure": "a calculated one from the Open Quantum Materials Database", "slab": {"atoms": 60, "thickness_A": 16.6, "surface_cell": {"a": 5.52, "b": 7.83, "gamma": 90.0}}}, "values": {"surface_energy_J_per_m2": 1.23, "ionisation_energy_eV": 6.4, "electron_affinity_eV": 4.09, "ionisation_energy_hse06_eV": 7.11, "electron_affinity_hse06_eV": 3.72, "gap_at_face_eV": 2.31, "tensile_surface_stress_averaged_over_directions_N_per_m": -0.2, "outer_atoms_move_out_from_slab_middle_A": {"O": -0.25}}, "measured": ["Measured on SrTiO3 (Pm-3m): electron affinity 3.9 eV.", "Measured on SrTiO3 (perovskite, Pm-3m): electron affinity 4.1 eV.", "Measured on SrTiO3 (cubic perovskite, Pm-3m): ionisation energy 7.5 eV ((001) face, photoelectron spectroscopy)."], "ground_state": {"method": "r²SCAN", "program": "dft", "energy_above_hull_meV_per_atom": 0, "magnetic_order": "none"}, "notes_on_the_results": {"notes": ["The surface stress isn't converged with thickness: a thinner slab gives -0.6 N/m.", "The remaining notes are on the crystal's structure and ground state.", "The crystal's relaxation began in space group Cmcm with 20 atoms in the primitive cell, and ended within 0.03 Å of the higher symmetry of space group I4/mcm."]}, "run_times": {"this_property": ["The learned potential PET-OMat, first guess at the structure, which DFT may not use (10 atoms): 10 s on 4 vCPUs (AMD EPYC).", "The learned potential PET-OMat, screening and relaxations of candidate slabs, 3 runs (at most 128 atoms): from 46 s (1 face) to 16 min (12 faces) on 16 vCPUs (AMD EPYC), summing to 19 min.", "r²SCAN relaxation in a fixed cell, 5 runs (cell with vacuum): from 18 s (40 atoms, 9 k-points, 7 steps) to 1.9 min (100 atoms, 6 k-points, 11 steps) on 16 vCPUs (AMD EPYC), summing to 4.0 min.", "r²SCAN relaxation in a fixed cell (30 atoms, 9 k-points, cell with vacuum, 5 steps): 30 s on 4 vCPUs (AMD EPYC).", "r²SCAN single point, 9 runs: from 7 s (10 atoms, 108 k-points) to 47 s (50 atoms, 16 k-points, cell with vacuum) on 4 vCPUs (AMD EPYC), summing to 3.7 min.", "r²SCAN single point, 5 runs (cell with vacuum): from 26 s (50 atoms, 36 k-points) to 91 s (100 atoms, 12 k-points) on 16 vCPUs (AMD EPYC), summing to 3.5 min.", "r²SCAN single point with band energies, 3 runs (cell with vacuum): from 41 s (60 atoms, 12 k-points, bands at 22 k-points) to 4.7 min (100 atoms, 12 k-points, bands at 18 k-points) on 16 vCPUs (AMD EPYC), summing to 6.2 min.", "r²SCAN single point with band energies (10 atoms, 75 k-points, bands at 1 k-point): 6 s on 4 vCPUs (AMD EPYC).", "HSE06 single point with band energies (10 atoms, 75 k-points, bands at 3 k-points): 13 s on 16 vCPUs (AMD EPYC).", "HSE06 single point, 3 runs (cell with vacuum): from 2.0 min (30 atoms, 9 k-points) to 46 min (60 atoms, 6 k-points) on 16 vCPUs (AMD EPYC), summing to 51 min.", "Together these used 23 vCPU-hours.", "These runs were for 3 cuts of its faces together."]}}